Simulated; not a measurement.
{"formula": "CsFeScSe3", "space_group": "Cmcm", "property": "magnetic ground state among collinear orders", "method": {"name": "r²SCAN+rVV10", "program": "dft", "known_error": "On metals of V to Ni other than oxides and halides in our tests, it told rightly whether a magnet has a net moment or is an antiferromagnet in 82 of 96, made strong magnets' net moments 14% too large on average, and gave moments to 13 of 22 that have no magnetic order. Its competing phases and elements may have used any of our builds. Put on one zero, their energies agreed within 0.13 meV per atom in nine of ten, but about one magnetic run in fifty ended in another state."}, "notes": ["The moments are spins alone, and a site's is that within a sphere whose radius is about 0.4 of its atom's shortest bond.", "A label such as Se2 counts that element's sites, in the structure's order.", "Plain r²SCAN's moments in the antiferromagnetic metals that we tested were about right where the measured ones are large, but 1 to 2 μB too high where those are about 2 μB or less. Plain r²SCAN also gives moments, small or large, to many metals that have no magnetic order.", "r²SCAN puts the magnetic metals Cr, Fe and Co too low in energy beside many of their compounds, so this crystal's energy above the hull may be too high."], "caution": "Some of these results are doubtful; see the notes after them.", "structure": {"cell": {"a": 3.972, "b": 15.992, "c": 10.322}, "sites": [["Cs", "4c", 0, 0.2556, 0.25], ["Fe", "4c", 0, 0.5306, 0.25], ["Sc", "4a", 0, 0, 0], ["Se", "4c", 0, 0.9414, 0.25], ["Se", "8f", 0, 0.3876, 0.5538]], "relaxed_in": "r²SCAN+rVV10", "starting_structure": "a calculated one, made by putting other elements into a structure from the Materials Project or the Crystallography Open Database and relaxing it with the learned potential PET-OMat"}, "values": {"magnetic_order": "antiferromagnetic", "kind_of_order_is_decided_in_this_method": true, "net_moment_μB_per_formula_unit": 0.0, "site_moments_μB": {"Fe": [3.24, -3.24], "Se2": [0.06, -0.06]}, "list_of_orders": [{"order": "the ground state's order (spins opposed in all of the Fe–Fe pairs at 3.99 Å, all at 5.26 Å and half at 8.23 Å)", "energy_meV_per_magnetic_atom": -36}, {"order": "spins opposed in all of the Fe–Fe pairs at 3.99 Å, half at 5.26 Å and half at 8.23 Å", "energy_meV_per_magnetic_atom": -33}, {"order": "spins opposed in all of the Fe–Fe pairs at 3.99 Å, none at 5.26 Å and half at 8.23 Å", "energy_meV_per_magnetic_atom": -27}, {"order": "spins opposed in none of the Fe–Fe pairs at 3.99 Å, none at 5.26 Å and all at 8.23 Å", "energy_meV_per_magnetic_atom": -0.8}, {"order": "parallel spins", "energy_meV_per_magnetic_atom": 0}]}, "ground_state": {"method": "r²SCAN+rVV10", "program": "dft", "energy_above_hull_meV_per_atom": 27}, "notes_on_the_results": {"notes": ["By their coarse meshes of k-points, the list's energies can be several meV off.", "Spins are opposed in all of the Fe–Fe pairs at 3.97 Å and in all at 5.25 Å. The spins form alternating (112) layers, 3.1 Å apart.", "This is the lowest state found from ten collinear starts. The list's distances and energies, per Fe, are from rougher runs with fewer k-points, on the structure relaxed from parallel spins. With the two compared states relaxed and with the full k-points, this state lies 37 meV per Fe below parallel spins. The list leaves out further states, from +15.2 up.", "The ground state's bands, in r²SCAN+rVV10, touch or overlap only slightly, and that functional can close a real gap."]}}